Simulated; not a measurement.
{"material": "amorphous Hf₇₆Si₂₄ oxide", "nominal_atomic_percent": {"Hf": 25.33, "O": 66.67, "Si": 8.0}, "how_its_cells_were_made": "The learned potential PET-MAD-S 1.6 cooled 6 melts of about 100 atoms (starting temperature 4300 to 4500 K) at 95 to 99 K/ps, with its pressure corrected to DFT's, to 45% of their starting temperature, and then to 300 K in a few ps. VASP, in r²SCAN+rVV10 without spin, then relaxed each glass's atoms and volume at 0 K. Springs kept the hot anions from pairing. So fast a quench leaves more disorder than a real glass has, and the composition may really crystallise or unmix.", "cell": "Number 3 of 6. One cell's values scatter about the glass's.", "atoms_in_the_cell": {"Hf": 25, "O": 66, "Si": 8}, "structure": {"method": "A learned potential's quench, last relaxed in r²SCAN+rVV10 by our DFT code.", "cubic_cell_side_angstrom": 10.625, "positions_angstrom": {"Hf": [[5.85, 1.09, 2.26], [10.27, 6.29, 3.0], [3.46, 8.49, 10.04], [7.81, 2.35, 5.38], [5.4, 0.16, 8.58], [3.0, 4.61, 3.76], [9.12, 1.66, 8.49], [1.39, 3.72, 7.91], [5.13, 5.4, 9.31], [2.97, 7.01, 6.59], [2.46, 5.43, 0.67], [10.09, 4.0, 0.55], [2.87, 8.75, 3.22], [0.86, 9.29, 5.71], [1.61, 0.59, 8.87], [7.12, 4.18, 2.67], [5.37, 9.65, 5.07], [1.95, 1.78, 1.94], [8.08, 7.14, 0.31], [5.12, 6.83, 2.15], [6.12, 7.68, 7.61], [0.52, 6.54, 8.79], [5.49, 4.37, 5.54], [8.22, 5.0, 8.18], [2.93, 1.41, 5.84]], "O": [[4.61, 0.4, 6.53], [10.06, 9.87, 1.2], [7.36, 4.44, 4.74], [6.97, 7.98, 5.45], [6.4, 8.15, 1.27], [9.08, 5.51, 9.98], [1.34, 0.22, 6.89], [9.58, 2.73, 4.45], [6.77, 6.59, 9.33], [5.19, 4.95, 3.33], [3.06, 6.33, 2.57], [1.08, 4.57, 9.89], [2.58, 3.8, 1.97], [10.01, 7.86, 9.91], [5.41, 8.86, 9.15], [8.03, 9.16, 10.4], [7.21, 1.23, 9.1], [8.96, 7.31, 2.05], [6.62, 3.99, 9.24], [0.89, 8.04, 2.58], [2.79, 2.2, 7.76], [4.68, 0.12, 3.55], [9.22, 8.98, 6.16], [0.33, 2.28, 8.85], [4.1, 1.92, 1.46], [4.55, 8.32, 6.42], [6.1, 2.71, 6.32], [3.7, 8.63, 1.35], [1.74, 10.38, 2.3], [0.91, 4.65, 4.1], [8.89, 0.84, 6.63], [1.04, 2.97, 6.1], [0.23, 2.36, 1.33], [8.5, 3.22, 7.27], [8.25, 6.85, 7.26], [4.36, 6.4, 0.28], [6.78, 2.32, 3.54], [6.61, 2.77, 1.04], [10.25, 5.04, 7.74], [4.18, 6.92, 8.38], [4.75, 8.12, 3.75], [3.46, 10.33, 9.0], [3.77, 4.05, 10.21], [10.08, 10.55, 9.14], [10.45, 9.88, 4.03], [2.04, 7.01, 10.05], [2.39, 1.78, 10.41], [6.74, 5.72, 1.39], [8.62, 2.87, 10.12], [2.17, 5.52, 7.71], [9.5, 6.75, 4.84], [3.72, 5.6, 5.44], [9.06, 4.56, 2.26], [7.19, 0.09, 5.04], [5.96, 5.48, 7.21], [0.6, 5.54, 1.42], [7.37, 10.44, 2.15], [2.6, 10.12, 4.86], [6.95, 9.7, 7.4], [5.09, 2.03, 9.59], [5.73, 0.01, 0.32], [1.15, 7.93, 7.37], [3.81, 3.08, 4.92], [1.99, 7.75, 4.93], [1.42, 9.54, 10.12], [1.57, 2.09, 3.92]], "Si": [[6.88, 2.59, 10.05], [0.47, 3.13, 4.6], [6.91, 9.64, 0.83], [10.37, 9.41, 10.29], [0.29, 9.57, 2.53], [8.49, 7.5, 5.78], [8.06, 10.14, 6.28], [3.87, 2.44, 10.55]]}}, "density": {"method": "The volume that VASP's r²SCAN+rVV10 gave after the learned potential's quench.", "known_error": "It was 4% from the measured density (root mean square) in 45 oxide glasses and dense films.", "g_per_cm3": 7.95}, "thermal_conductivity": {"method": "Calculated by the harmonic theory of Allen and Feldman, in r²SCAN+rVV10 without spin, by our plane-wave PAW DFT code. That relaxed the cell's atoms again at its volume, to 0.003 eV/Å, and found its force constants by perturbation theory, at 500 eV and Γ. They were interpolated to 4×4×4 wavevectors, with the long-ranged forces of the Born charges. A mode's diffusivity sums its couplings to the others by the heat flux, and we gave that sum's delta function a Gaussian's standard deviation of 1.2 meV, which is four spacings of the lower half of the modes. The modes have Bose–Einstein statistics, and the structure is frozen at every temperature. Anharmonicity, the long free paths of sound waves, any electrons' heat and a film's interfaces are left out.", "known_error": "It usually reads low, and it failed its check on films. For about 55 bulk oxide glasses at room temperature, it gave a median 0.8 of the measured value, and 0.65 to 1.1 for eight in ten. About a quarter of those were measured as diffusivities, which we multiplied by our own heat capacities. For 19 oxide and nitride films the median was 0.8 too, but that range was 0.5 to 1.6, and it predicted the changes between one laboratory's films no better than assuming none. In–Zn and In–Ga–Zn oxides read 0.45 to 0.75, and no oxide of Hf or Zr could be checked. Other temperatures are nearly unchecked, and the cold values can be much lower still, as Si₃N₄'s was at 100 K.", "at_300_k_w_per_m_k": 0.758, "along_x_y_and_z_at_300_k_w_per_m_k": [0.749, 0.782, 0.744], "by_temperature_w_per_m_k": {"100 K": 0.368, "150 K": 0.511, "200 K": 0.619, "250 K": 0.7, "300 K": 0.758, "400 K": 0.834, "500 K": 0.877, "600 K": 0.903}}, "dielectric_response": {"method": "Perturbation theory in r²SCAN+rVV10 by our DFT code, on a shifted 2×2×2 mesh, with the ions' part from the harmonic modes at Γ. One soft mode can dominate that part in a cell.", "known_error": "These weren't themselves checked against measurements. In 356 oxide cells both constants were a median 2% above those of a method in VASP, whose static constant erred by about 25% against measured oxides. That one was 1.6 to 1.8 times too high for five of nine films with much La or Zr, and only 0.4 to 0.6 of the four highest measured constants, those of Nb₂O₅, SrTa₂O₆, LaLuO₃ and a bismuth borate.", "electronic_dielectric_constant": 3.92, "static_dielectric_constant": 16.3, "mean_born_charges_e": {"Hf": 4.93, "O": -2.3, "Si": 3.54}}, "run_times": ["r²SCAN+rVV10 relaxation, perturbation theory with a field and Allen–Feldman sums in our DFT code (99 atoms): 712 s on 16 vCPUs (AMD EPYC)."]}